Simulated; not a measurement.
{"property": "adsorption energy", "adsorbate": "benzotriazole", "adsorbate_name": "benzotriazole", "adsorbate_formula": "C6H5N3", "surface": "Ru(0001), with a quarter layer of O in hcp hollows (2×2)", "series": ["Adsorption of aromatic rings on Ru(0001), with a quarter layer of O in hcp hollows (2×2), changing the ring", "Adsorption of benzotriazole on metals with adsorbed O, changing the metal, with its usual cover of O", "Adsorption of benzotriazole on the metals, nitrides and oxides that meet in selective deposition, changing the surface", "Adsorption of benzotriazole on Ru(0001), changing how the surface is ended"], "definition": "The energy of the slab with one adsorbate, less those of the relaxed clean slab and the free adsorbate, so that a negative one means binding. It has no zero-point, thermal or spin–orbit term.", "method": "Plane-wave PAW DFT, with a dipole correction and Gaussian smearing of 0.2 eV, extrapolated to none. r²SCAN+rVV10 relaxed the slabs at a cutoff of 570 eV with a shifted 2×2 mesh, and their energies are single points with a shifted 3×3 mesh. rev-vdW-DF2 and vdW-DF2 each relaxed the lowest structure and its references again, with no search of its own (so a looser form may be lower in it) and with the slab scaled to its own lattice, at 510 eV (570 for vdW-DF2). The free adsorbate is in a box, at Γ with 0.01 eV of smearing, relaxed from a conformer that the learned potential OrbMol chose. The DFT code's cutoffs are the middle of a smooth edge, and its single points have its search for lower electronic states. The slab's runs have no spin.", "slab": "The slab was cut from the bulk crystal, with 4 atomic layers. The lowest 2 are held at the bulk's places. Its cell has 64 Ru and 4 O, and one adsorbate on one side, which is 0.99 per nm².", "search": "The learned potential PET-MAD with D3 and another learned potential proposed poses from 240 starts and 64 further moves. DFT took a few steps in 10 trials, and went on to relax 5. The search was for the whole molecule, and didn't look for its reactions, whose products may lie much lower. Starts were put in contact, so a barrier may lie between the gas and a structure here.", "known_errors": "This sort of face wasn't checked against measurements. On others r²SCAN+rVV10 mostly bound small adsorbates too strongly, with mean errors of 23% for atoms, radicals and CO on bare metals, 31% for other molecules there and 41% on bare conducting compounds. Against the RPA on its own structures, on Cu, Ru, Mo and TiN, r²SCAN+rVV10 bound molecules more strongly by 0.42 eV on average (44%, in 38 cases), and atoms and radicals by 0.45 eV (12%, in 17). rev-vdW-DF2 did so by 21% and 13%. In 70 random cases, two searches that were at least as thorough as this one differed by over 0.05 eV in five (by up to 1.2 eV, or about 50%), and in a sixth only one of them found a minimum with the molecule whole. So a lower structure is missed in a few per cent or more. In 25 cases, 1.3 to 2 times the area moved the energy by 0.02 eV on average (1%), and 0.19 at most. On ten metallic faces two more held layers moved CO's and O's energies by 0.06 eV on average (2%), and by 0.13 at most.", "adsorption_energy_eV": {"r²SCAN+rVV10": -1.91, "rev-vdW-DF2": -1.73, "vdW-DF2": -1.08}, "agreement": "The 3 functionals agree on the sign. They span 0.83 eV, or 43% of r²SCAN+rVV10's value.", "log10_of_the_desorption_rate_per_s": {"about": "Only an estimate, which takes the binding energy for the barrier. Its prefactor of 1e16 per second is assumed, and could be off by two or three powers of ten. Each 0.1 eV of error in the energy is about another, and r²SCAN+rVV10 mostly binds too strongly, so the true rate is probably higher, and may lie outside the range. A reaction may come first.", "150 °C": {"r²SCAN+rVV10": -7, "range_over_the_functionals": [-7, 3]}, "300 °C": {"r²SCAN+rVV10": -1, "range_over_the_functionals": [-1, 7]}}, "in_r²SCAN+rVV10": {"geometry": {"about": "A bond here is a distance within 0.4 Å of the sum of two covalent radii, or 0.3 Å with H.", "binding": "1 of its N is bonded to 1 Ru of the surface; 1 of its N is bonded to 2 Ru of the surface.", "bonds_to_the_surface": {"adsorbate N (which had bonds to 1 C and 1 N) to surface Ru": {"ang": [2.05], "bond_index_ICOBI": [0.41]}, "adsorbate N (which had bonds to 2 N) to surface Ru (which had 1 O among its neighbours)": {"ang": [2.19, 2.19], "bond_index_ICOBI": [0.3, 0.29]}}, "height_of_its_lowest_N_over_the_outermost_O_ang": 0.61, "its_most_changed_bonds_free_and_adsorbed_ang": {"N–N": [[1.288, 1.354], [1.359, 1.368]], "C–N": [[1.376, 1.358], [1.358, 1.361]]}, "largest_move_in_the_slab_but_for_H_ang": {"O": 0.08}, "shortest_distance_to_its_periodic_images_ang": 6.7}, "parts_of_the_energy_eV": {"straining_the_slab": 0.14, "straining_the_adsorbate": 0.14, "joining_the_two_in_those_shapes": -2.19}, "rVV10's_term_within_the_whole_eV": -0.58, "bader_charges_e": {"net_on_the_adsorbate's_atoms": -0.16, "at_its_closest_bonds_before_and_after": {"adsorbate N (which had bonds to 1 C and 1 N)": [-0.53, -0.73], "surface Ru": [-0.01, 0.18], "adsorbate N (which had bonds to 2 N)": [-0.05, -0.25], "surface Ru (which had 1 O among its neighbours)": [0.24, 0.35]}}, "dipole_of_the_free_adsorbate_debye": 4.06, "work_function_clean_and_covered_eV": [5.29, 3.73], "d_band_centre_of_the_clean_site_from_the_fermi_level_eV": {"Ru": -1.64}, "other_relaxed_structures": [{"binding": "2 of its N are each bonded to 1 Ru of the surface.", "closest_bonds": ["adsorbate N (which had bonds to 2 N) to surface Ru, 2.05 Å", "adsorbate N (which had bonds to 1 C and 1 N) to surface Ru (which had 1 O among its neighbours), 2.14 Å"], "energy_from_the_same_zero_eV": -1.89}, {"binding": "Its C is near enough to the surface's Ru for a long or partial bond. It donates 1 hydrogen bond.", "closest_bonds": ["adsorbate C (which had bonds to 2 C and 1 H) to surface Ru, 2.75 Å"], "energy_from_the_same_zero_eV": -1.13}], "structure": {"about": "In Å, from the slab's nearest atom, with z along the outward normal.", "cell_ang": [[10.788, 0.0, 0.0], [-5.394, 9.343, 0.0], [0.0, 0.0, 28.0]], "adsorbate": ["C -0.79 -0.52 5.27", "C 0.25 0.06 6.01", "C 1.33 0.70 5.41", "C 1.33 0.73 4.02", "N 2.19 1.24 3.10", "N 1.73 0.99 1.83", "N 0.56 0.32 1.95", "C 0.28 0.14 3.27", "C -0.79 -0.50 3.88", "H -1.60 -1.00 5.79", "H 0.21 0.02 7.09", "H 2.12 1.15 5.99", "H 3.06 1.73 3.20", "H -1.58 -0.94 3.29"], "nearest_atoms_of_the_slab": ["Ru 0.00 0.00 0.00", "Ru 2.74 0.09 0.12", "Ru 1.45 2.33 0.12", "O -2.67 -1.55 1.23", "O 2.72 -1.62 1.22", "O -0.04 3.16 1.22", "Ru 4.04 2.33 0.03", "O 5.43 3.13 1.24", "Ru 1.29 -2.39 0.07", "Ru -1.42 2.31 0.07", "Ru -1.25 -2.38 0.07", "Ru -2.69 0.10 0.07", "Ru 1.40 0.80 -2.04"]}}, "as_the_other_functionals_relaxed_it": {"rev-vdW-DF2": {"lattice_longer_by_percent": 0.5, "bond_from_its_N_to_Ru_ang": 2.06}, "vdW-DF2": {"lattice_longer_by_percent": 3.6, "binding": "2 of its N are each bonded to 1 Ru of the surface.", "bond_from_its_N_to_Ru_ang": 2.19}}, "orbital_levels_from_the_vacuum_eV": {"about": "An empty level within 1.2 eV of the vacuum is left out.", "r²SCAN+rVV10": {"free_adsorbate": {"highest_filled": -6.32, "lowest_empty": -2.14}}}, "runs_below": "They are those on the slab with its adsorbate, and any that ran out of memory. The references' had like inputs, and are left out with their warnings. The first steps were stopped after six on purpose, which the DFT code can call a failure.", "run_times": ["relaxations with a learned potential, and not DFT (82 atoms): 37 s on one shared H100.", "search for poses with the learned potential PET-MAD-S 1.6.0 and D3 (82 atoms): 949 s on 16 vCPUs (Intel Xeon).", "r²SCAN+rVV10 first steps from several poses in the DFT code, 3 runs (82 atoms): 367 to 747 s each on 8 vCPUs (AMD EPYC).", "r²SCAN+rVV10 relaxation, 5 runs (82 atoms): 161 to 618 s each on 8 vCPUs (AMD EPYC, Intel Xeon).", "r²SCAN+rVV10 single point, 3 runs (82 atoms): 333 to 605 s each on 8 vCPUs (AMD EPYC).", "rev-vdW-DF2 relaxation (82 atoms): 1,663 s on 8 vCPUs (Intel Xeon).", "rev-vdW-DF2 single point (82 atoms): 93 s on 8 vCPUs (AMD EPYC).", "vdW-DF2 relaxation (82 atoms): 598 s on 8 vCPUs (AMD EPYC).", "vdW-DF2 single point (82 atoms): 102 s on 8 vCPUs (AMD EPYC)."]}